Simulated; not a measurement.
{"formula": "Ti3NbV2(PO4)6", "space_group": "R3", "property": "effective masses", "method": {"name": "r²SCAN+U without spin–orbit coupling or phonons, as the bare bands' conductivity masses, averaged over each edge's carriers at 300 K", "program": "The DFT code and BoltzTraP2 26.3.1"}, "notes": ["A carrier's mass is the harmonic mean over directions.", "The distance to the next band is the least at one k-point, among the states within 0.1 eV of the edge.", "The masses are averaged over magnetic domains.", "The moments are held in their order, which a real crystal may have lost at 300 K. Another order, even of nearly the same energy, can halve or double a heavy mass.", "Values are capped at 50 mₑ. A heavier mass is only rough, and the interpolation's noise can make it far too light.", "These masses can depend strongly on the U, and with the same U two codes differed by a quarter in one of our tests. Real carriers in such a crystal may hop as small polarons, which are left out.", "The remaining notes are on the crystal's structure and ground state.", "In our tests on oxides, the gap in r²SCAN with a U missed measured ones by 0.5 eV on average, and was about as often too wide as too narrow.", "r²SCAN+U can choose the wrong magnetic order, or give one to a crystal that really has none."], "caution": "Some of these results are doubtful; see the notes after them.", "structure": {"cell": {"a": 8.713, "c": 20.667}, "sites": [["Ti", "3a", 0, 0, 0], ["Ti", "3a", 0, 0, 0.2133], ["Ti", "3a", 0, 0, 0.4976], ["Nb", "3a", 0, 0, 0.7119], ["V", "3a", 0, 0, 0.3564], ["V", "3a", 0, 0, 0.8581], ["P", "9b", -0.0004, 0.7029, 0.6033], ["P", "9b", 0.0008, 0.294, 0.1062], ["O", "9b", 0.01, 0.8166, 0.6639], ["O", "9b", -0.001, 0.2002, 0.1679], ["O", "9b", 0.0215, 0.8327, 0.2816], ["O", "9b", 0.0126, 0.18, 0.7786], ["O", "9b", 0.1417, 0.4616, 0.7121], ["O", "9b", 0.1397, 0.6744, 0.2106], ["O", "9b", 0.1647, 0.6834, 0.5987], ["O", "9b", 0.1633, 0.4808, 0.0984]], "relaxed_in": "r²SCAN+U (U = 1.4 eV on Ti and 1 eV on V)", "starting_structure": "a calculated one from the Materials Project"}, "values": {"electron_mass_mₑ": "over 50", "electron_masses_by_direction_mₑ": {"in the ab plane": "over 50", "along c": 30}, "electron_density_of_states_mass_mₑ": 12, "effective_density_of_conduction_states_at_300_K_per_cm3": 1.1e+21, "distance_to_the_next_conduction_band_of_its_spin_eV": 0.2, "hole_mass_mₑ": "over 50", "hole_masses_by_direction_mₑ": {"in the ab plane": "over 50", "along c": 46}, "hole_density_of_states_mass_mₑ": 16, "effective_density_of_valence_states_at_300_K_per_cm3": 1.6e+21, "distance_to_the_next_valence_band_of_its_spin_eV": 0.03}, "ground_state": {"method": "r²SCAN+U", "program": "dft", "energy_above_hull_meV_per_atom": 23, "magnetic_order": "antiferromagnetic", "kind_of_order_is_decided_in_this_method": false}, "notes_on_the_results": {"notes": ["Electrons: 110 mₑ in the ab plane and 30.2 along c, with a harmonic mean of 58. Their density-of-states mass, with all bands and valleys, is 12.4 mₑ. At the edge's own wavevector, the next band of its spin lies 0.27 eV higher. Among the states within 0.1 eV of the edge, that vertical distance falls to about 0.20 eV.", "Holes: 150 mₑ in the ab plane and 45.7 along c, with a harmonic mean of 86. Their density-of-states mass, with all bands and valleys, is 15.7 mₑ. At the edge's own wavevector, the next band of its spin lies 0.06 eV lower. Among the states within 0.1 eV of the edge, that vertical distance falls to about 0.03 eV.", "The gap of these bands, 0.63 eV, is well under HSE06's, 1.28, but HSE06 can overstate the gaps of such compounds, so either may be the nearer.", "The magnetic cell is twice as large as the crystal's primitive cell. That folds the bands, so the next band can be the same one, brought from another wavevector.", "A check of the slopes at some points suggests that the interpolation makes the holes about 11% too heavy.", "The remaining notes are on the crystal's structure and ground state.", "The magnetic order is undecided, since the states that were compared may fill their orbitals differently.", "The pattern of the opposed spins is in doubt, since the order that was lowest in rougher runs seems to lack a change of structure by which the ground state gained.", "Against the structure on which the magnetic orders were first compared, the lowest one's relaxation shifts atoms by up to 0.13 Å."], "on_the_method": {"known_error": "We have no test on magnets or on bands as narrow as its electrons' and holes', whose masses depend strongly on the functional and the U, and whose real carriers often hop as small polarons."}}, "run_times": {"this_property": ["r²SCAN+U single point with band energies, 5 runs (72 atoms, 60 k-points, spin-polarised): from 3.2 min (bands at 1 k-point) to 22 min (bands at 320 k-points) on 16 vCPUs (AMD EPYC), summing to 55 min.", "BoltzTraP2, band interpolation and Boltzmann transport (72 atoms, 22 bands, 38 irreducible k-points): 7 s on 4 vCPUs (AMD EPYC).", "Together these used 15 vCPU-hours."]}}